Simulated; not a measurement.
{"formula": "SrRhAsO6", "space_group": "P312", "property": "relaxed structure and formation energy", "method": {"name": "r²SCAN", "program": "dft", "known_error": "On oxides and halides in our tests, it missed measured formation enthalpies by 0.07 eV per atom and volumes by 1% on average. Its competing phases and elements may have used one too. Put on one zero, their energies agreed within 0.13 meV per atom in nine of ten, but about one magnetic run in fifty ended in another state."}, "notes": ["A learned potential took the relaxation's first steps, and DFT finished it. No distortion of lower symmetry was looked for, except any that an order of spins or orbitals brings, so the crystal may be unstable against one.", "The hull is built from a list of measured and predicted phases of these elements, in the same method. Most of those were relaxed by a learned potential and then loosely by DFT, which in a few left the potential's cell as it was.", "In our tests the cohesive energies of 22 transition metals missed by 0.4 eV per atom on average, and a compound carries its elements' errors in proportion.", "Our list of phases has no other structure of this formula, so none was compared.", "Its gap is called direct or indirect in the zone of the magnetic cell, which is twice as large as the crystal's primitive cell and folds its bands.", "The calculation leaves out spin–orbit coupling, which is strong on Rh, and can change or remove the moments, and with them the order and any gap.", "r²SCAN can choose the wrong magnetic order, or give one to a crystal that really has none."], "caution": "Some of these results are doubtful; see the notes after them.", "structure": {"cell": {"a": 5.034, "c": 5.398}, "sites": [["Sr", "1a", 0, 0, 0], ["Rh", "1d", "1/3", "2/3", 0.5], ["As", "1f", "2/3", "1/3", 0.5], ["O", "6l", 0.3897, 0.0164, 0.3043]], "relaxed_in": "r²SCAN", "before_relaxation": {"source": "a calculated one from the Alexandria database", "space_group": "P312", "cell": {"a": 5.116, "c": 5.448}, "sites": [["Sr", "1a", 0, 0, 0], ["Rh", "1d", "1/3", "2/3", 0.5], ["As", "1f", "2/3", "1/3", 0.5], ["O", "6l", 0.3849, 0.0162, 0.3046]]}}, "values": {"formation_energy_eV_per_atom": -1.625, "energy_above_hull_meV_per_atom": 89, "cohesive_energy_eV_per_atom": 4.64, "band_gap_eV": 0.26, "gap_is_direct": true, "least_direct_gap_eV": 0.26, "density_g_per_cm3": 5.07, "volume_Å3_per_atom": 13.16, "magnetic_order": "antiferromagnetic", "kind_of_order_is_decided_in_this_method": true, "net_moment_μB_per_formula_unit": 0.0, "dimensions_of_bonding": 3, "is_polar": false, "nearest_neighbours_Å": {"As–O": 1.84, "Rh–O": 1.95, "Sr–O": 2.53}, "neighbours": {"Sr": "6 O at 2.53 Å [SrO₆ octahedron, angles 82 to 100°]", "Rh": "6 O at 1.95 Å [RhO₆ octahedron, angles 77 to 98°]", "As": "6 O at 1.84 Å [AsO₆ octahedron, angles 83 to 98°]", "O": "1 As at 1.84 Å, 1 Rh at 1.95 Å (As–O–Rh 100°) and 1 Sr at 2.53 Å"}, "shortest_distances_of_other_pairs_Å": {"Sr–Rh": 3.97}, "lowest_mixture_of_other_formulas": [{"formula": "Sr3(AsO4)2", "space_group": "R-3m", "share_of_atoms": 0.361, "formation_energy_eV_per_atom": -2.519, "structure_is_from": "the Materials Project"}, {"formula": "RhO2", "space_group": "P4_2/mnm", "share_of_atoms": 0.333, "formation_energy_eV_per_atom": -0.956, "structure_is_from": "the Materials Project"}, {"formula": "SrAs2O6", "space_group": "P6_3/mcm", "share_of_atoms": 0.25, "formation_energy_eV_per_atom": -1.934, "structure_is_from": "the Materials Project"}, {"formula": "O2", "space_group": "C2/m", "share_of_atoms": 0.056, "formation_energy_eV_per_atom": -0.028, "structure_is_from": "the Materials Project"}], "energy_above_that_mixture_meV_per_atom": 89}, "notes_on_the_results": {"notes": ["Through its 6 O, Sr shares corners with 6 Rh and 6 As. Through its 6 O, Rh shares edges with 3 As, and corners with 6 Sr. Through its 6 O, As shares edges with 3 Rh, and corners with 6 Sr.", "The formation energy is relative to fcc Sr (ferromagnetic in r²SCAN, unlike the real metal; the moments lower that metal by about 8 meV per Sr atom), fcc Rh, black As (not its usual form) and O₂ molecules.", "Without a U, the gap in r²SCAN of a compound with moments on an open d shell can be several times too narrow."]}, "run_times": {"relaxation_and_ground_state": ["The learned potential PET-MAD, first guess at the structure, which DFT may not use (9 atoms): 12 s on 4 vCPUs (AMD EPYC).", "r²SCAN single point, 8 runs: from 8 s (9 atoms, 6×6×6 k-mesh, light settings) to 34 s (9 atoms, 8×8×8 k-mesh, spin-polarised) on 4 vCPUs (AMD EPYC), summing to 2.4 min.", "r²SCAN single point, 5 runs (spin-polarised): from 12 s (18 atoms, 96 k-points, light settings) to 26 s (18 atoms, 256 k-points) on 16 vCPUs (AMD EPYC), summing to 88 s.", "r²SCAN relaxation, 2 runs (spin-polarised): 22 s (9 atoms, 448 k-points, 7 steps) and 39 s (18 atoms, 72 k-points, 6 steps) on 16 vCPUs (AMD EPYC).", "r²SCAN single point with band energies, 3 runs (18 atoms, 256 k-points, spin-polarised): from 16 s (bands at 63 k-points) to 36 s (bands at 88 k-points) on 16 vCPUs (AMD EPYC), summing to 78 s.", "Together these used 71 vCPU-minutes."]}}